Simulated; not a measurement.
{"formula": "CaCN2", "space_group": "R-3m", "property": "point defect", "of": {"defect": "Mn on Ca's site"}, "method": {"name": "HSE06 supercell at one k-point, with the atoms held where r²SCAN left them after a search in PBEsol, and corrected for its size", "program": "VASP 6.6.1, with our DFT code for the band gap and the permittivities, and pydefect 0.10.1 for the correction", "known_error": "Twelve levels of V to Ni in five semiconductors, none an oxide or halide, lay 0.2 eV too near the valence band on average and up to 0.75."}, "notes": ["Charges from +3 to −1 were calculated, in a supercell of 64 atoms whose images lie 9.8 Å apart. There, at one mean-value k-point, away from Γ, VASP relaxed 27 defect structures with PBEsol, and then, with r²SCAN, the best at each charge that the defect held. A relaxation stops, often at its first step in the second functional, once it is predicted to gain under 4 meV more in the first or 8 meV in the second, and that gain is counted. One that runs out of steps may have up to 50 meV left. The size correction (after Kumagai and Oba) uses a static permittivity of 6.1 to 10.3 by axis.", "Where Mn has a partly filled d or f shell, its levels are less sure, since its structures and spins are r²SCAN's, and a hybrid too can misplace such a shell.", "The remaining notes are on the crystal's structure and ground state.", "The gap in r²SCAN is typically 20 to 30% too narrow, by our tests."], "caution": "Some of these results are doubtful; see the notes after them.", "values": {"host_band_gap_eV": 4.82, "stable_charges": [1, 0], "transition_levels": [{"charges": "+1/0", "above_valence_band_eV": 0.75, "below_conduction_band_eV": 4.07}]}, "structure": {"cell": {"a": 3.683, "c": 14.795}, "sites": [["Ca", "3a", 0, 0, 0], ["C", "3b", 0, 0, 0.5], ["N", "6c", 0, 0, 0.417]], "relaxed_in": "r²SCAN", "starting_structure": "a measured one from the Crystallography Open Database"}, "ground_state": {"method": "r²SCAN", "program": "our DFT code", "energy_above_hull_meV_per_atom": 0, "magnetic_order": "none"}, "notes_on_the_results": {"notes": ["VASP then ran HSE06 on four of the defect's structures and on the perfect cell, with the atoms held. Those are the states that were stable in r²SCAN or might become so, and the hybrid hasn't tested any other charge. The valence-band top is the perfect cell's highest level, moved by r²SCAN's step from its k-point to the true top, and the gap of 4.8 eV is HSE06's by our DFT code.", "As the Fermi level rises through the gap, the defect's charge goes from +1 to 0. (+1/0) lies 0.75 eV above the valence-band top and 4.07 eV below the conduction-band bottom. No negative state was found to be stable in the gap (though the crossing (0/−1) lies only 0.45 eV inside the conduction band).", "Counting from the valence-band top, the study from r²SCAN's energies, in the same gap, has (+2/+1) at 0.48 eV; (+1/0) at 1.13 eV.", "At a charge of +1, with four unpaired electrons and 93% of the atoms' spin on one Mn, it has 6 N at 2.07 to 2.38 Å, where Ca had 6 N at 2.46 Å. At a charge of 0, with five unpaired electrons and 97% of the atoms' spin on one Mn, it has 6 N at 2.31 Å, where Ca had 6 N at 2.46 Å.", "Places off the site weren't searched at a charge of +3, and so small an ion may lie lower at one. Only the nearest neighbours are listed, so longer bonds may be left out.", "HSE06 often makes so wide a gap too narrow, by a few tenths of an eV or, in the widest, by over 2 eV, so levels may lie further from one edge or both than is given, and one just inside the true gap may be missed."]}, "run_times": {"this_property": ["Our DFT code, r²SCAN single point (4 atoms, 196 k-points): 3 s on 4 vCPUs (AMD EPYC).", "Our DFT code, HSE06 single point with band energies (4 atoms, 108 k-points, bands at 3 k-points): 8 s on 16 vCPUs (AMD EPYC).", "Our DFT code, r²SCAN single point with band energies (4 atoms, 320 k-points, bands at 4 k-points): 5 s on 4 vCPUs (AMD EPYC).", "Our DFT code, r²SCAN DFPT Γ-point phonons, permittivity and Born charges with their ground state (4 atoms, 196 k-points, further k-points of its own for the field's response): 13 s on 4 vCPUs (AMD EPYC).", "pydefect, finite-size charge corrections, 29 runs: 2 to 3 s each on 4 vCPUs, summing to 72 s.", "Its runs, timed or not, include those on the perfect crystal, and the semilocal search for the defect's structures."]}}